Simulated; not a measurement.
{"formula": "NpO3", "space_group": "I4/mcm", "property": "altermagnetism and spin splitting", "method": {"name": "r²SCAN+U (U = 1 eV on Np)", "program": "dft", "known_error": "Its classing of a given order agreed with a second analysis for all 137 antiferromagnets in our tests, and r²SCAN overstated the largest splitting by 40% in the one metal that we set against photoemission (Yang et al., arXiv:2405.12575)."}, "notes": ["The remaining notes are on the crystal's structure and ground state.", "The moments on neptunium are the spins alone, without the orbital moment, which opposes the spin and is usually as large or larger. The real moments on neptunium, and their order, may be quite different, or they may vanish.", "With spin–orbit coupling a gap in r²SCAN+U is usually too narrow, so it needn't be nearer the real one than the gap without.", "r²SCAN+U can choose the wrong magnetic order, or give one to a crystal that really has none."], "values": {"is_altermagnet": true, "largest_spin_moment_within_a_sphere_μB": 0.95, "wave_type": "d", "mean_splitting_in_the_top_1_eV_of_filled_states_eV": 0.047, "mean_splitting_in_the_bottom_1_eV_of_empty_states_eV": 0.066, "largest_splitting_in_those_filled_states_eV": 0.305, "is_clearly_below_other_sorts_of_order": true, "best_other_order_less_best_altermagnet_meV_per_magnetic_atom": 4.4}, "structure": {"cell": {"a": 5.908, "c": 8.252}, "sites": [["Np", "4d", 0, 0.5, 0], ["O", "4b", 0, 0.5, 0.25], ["O", "8h", 0.2225, 0.7225, 0]], "relaxed_in": "r²SCAN+U (U = 1 eV on Np)", "starting_structure": "a guess, made by putting other elements into another crystal's structure, and relaxing or resizing it with learned potentials"}, "ground_state": {"method": "r²SCAN+U", "program": "dft", "energy_above_hull_meV_per_atom": 0, "magnetic_order": "antiferromagnetic"}, "notes_on_the_results": {"notes": ["In the calculated order, spins are opposed in all of the Np–Np pairs at 4.13 Å and in all at 4.18 Å. The real crystal's pattern can be another.", "It is an altermagnet, of d-wave type. No translation or inversion takes one spin's atoms to the other's, but a fourfold rotation does. So the two spins' bands are split, with a sign that changes across two surfaces through Γ. Of the orders that were searched, the best that isn't an altermagnet lies 4.4 meV per Np higher. That compares the best order of each sort on the structure and k-points of the search's rougher runs, and so leaves out what each gains by relaxing. An order that alternates from cell to cell is no altermagnet. For each of the 3 distinct ways to double the cell, the one that is most like this order was also run, with no atom moved from this order's own relaxed structure. The lowest of those, which alternates across the (110) planes, lies 4.5 meV per Np higher. The energy that is given for the best other order counts the lowest of the doubled cells too.", "The splittings leave out spin–orbit coupling, and are between each band and the same band of the other spin at its k-point. A mean splitting is over a mesh of 1,009 k-points that is skewed to keep off the planes where symmetry allows no splitting. The largest splitting found in the top 1 eV of the filled states is 0.30 eV, between −0.71 and −0.41 eV from the valence top, at a point near k = (0.43, 0.43, 0). Bands are paired in order of energy, which understates a splitting where they cross. Here k is in the reciprocal axes of the conventional cell."]}, "run_times": {"this_property": ["r²SCAN+U single point with band energies (8 atoms, 7×7×7 k-mesh, bands at 504 k-points, spin-polarised): 50 s on 16 vCPUs (Intel Xeon).", "r²SCAN+U single point, 3 runs (spin-polarised): from 33 s (8 atoms, 128 k-points) to 82 s (16 atoms, 64 k-points) on 4 vCPUs (Intel Xeon), summing to 2.9 min.", "r²SCAN+U single point (16 atoms, 64 k-points, spin-polarised): 36 s on 16 vCPUs (Intel Xeon).", "Together these used 35 vCPU-minutes."]}}